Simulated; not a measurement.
{"formula": "TlDyP2Se6", "space_group": "P2_1", "property": "Bader charges", "method": {"name": "r²SCAN+rVV10, with Bader's analysis of the density", "program": "our DFT code", "known_error": "In our tests on ten compounds of lanthanides with 4f in the core, our DFT code's charge on the lanthanide was 0.03 to 0.08 e higher than VASP's, and no other element's differed by more."}, "notes": ["Sites are numbered by element in the order of the structure's list, and are given only where an element's atoms differ by 0.05 e or more.", "A Bader charge is not an oxidation state: in a salt it's usually smaller, and in an alloy it also counts how the atoms share the space.", "Our own script averages the atoms' charges, and gives any maximum of the density on a bond between two like atoms of a non-metal or metalloid to those atoms.", "The values leave out spin–orbit coupling.", "The remaining notes are on the crystal's structure and ground state.", "Dy is calculated as trivalent, with its 4f electrons held in the core, so their moment and levels are left out. Its PAW file is pslibrary's, regenerated with an added f projector that was set by agreement with VASP.", "The gap in r²SCAN+rVV10 is typically 20 to 30% too narrow, by our tests.", "The ground state's values with spin–orbit coupling are our DFT code's without it, plus the changes that VASP finds in r²SCAN, since our DFT code can't add it with our PAW files that hold 4f electrons in the core."], "values": {"mean_charges_e": {"Tl": 0.6, "Dy": 1.89, "P": 0.42, "Se": -0.55}, "charges_of_unlike_sites_e": {"P1": 0.38, "P2": 0.45, "Se1": -0.49, "Se2": -0.52, "Se3": -0.61, "Se4": -0.44, "Se5": -0.63, "Se6": -0.64}, "mean_basin_volumes_Å3": {"Tl": 29.6, "Dy": 16.8, "P": 14.7, "Se": 30.4}}, "structure": {"cell": {"a": 6.751, "b": 7.52, "c": 10.17, "beta": 90.84}, "sites": [["Tl", "2a", 0.1813, 0, 0.4913], ["Dy", "2a", 0.2858, 0.7771, 0.9981], ["P", "2a", 0.1864, 0.2862, 0.8228], ["P", "2a", 0.3131, 0.5065, 0.7017], ["Se", "2a", 0.0924, 0.691, 0.2596], ["Se", "2a", 0.1001, 0.7187, 0.7303], ["Se", "2a", 0.1275, 0.412, 0.0161], ["Se", "2a", 0.3525, 0.411, 0.5063], ["Se", "2a", 0.4253, 0.0852, 0.8287], ["Se", "2a", 0.4266, 0.0871, 0.1737]], "relaxed_in": "r²SCAN+rVV10", "starting_structure": "a calculated one from the Materials Project"}, "ground_state": {"method": "r²SCAN+rVV10", "program": "our DFT code", "energy_above_hull_meV_per_atom": 0, "magnetic_order_without_4f_moments": "none"}, "run_times": {"this_property": ["Our DFT code, r²SCAN+rVV10 single point with Bader charges (20 atoms, 72 k-points): 43 s on 16 vCPUs (AMD EPYC)."]}}